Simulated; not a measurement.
{"formula": "La8CoNi2Rh", "space_group": "P2/m", "property": "plasma frequency and Fermi velocity", "method": {"name": "r²SCAN", "program": "The DFT code and BoltzTraP2 26.3.1", "known_error": "In our tests on 28 metals, its plasma frequencies missed the measured ones by 13% in the median and were mostly too high, most of all in the magnets Fe and FeSn, at 1.7 and 2.6 times the measured."}, "notes": ["BoltzTraP2 interpolated the bands from 444 irreducible k-points. The sums over the Fermi surface are at 300 K, without spin–orbit coupling. The plasma frequency is Drude's, unscreened. All electrons are taken to have one mean free path λ, which isn't calculated. Correlations that make electrons heavier are left out.", "These are the figures of the magnetic order that is given, and can change much with that order.", "The remaining notes are on the crystal's structure and ground state.", "r²SCAN puts the magnetic metals Cr, Fe and Co too low in energy beside many of their compounds, so one that has been made can seem unstable, most of all where that element is among its competing phases."], "caution": "The crystal's structure or ground state is in some doubt; see the notes after the results.", "values": {"plasma_frequency_eV": 2.24, "rms_fermi_velocity_1e5_m_per_s": 2.74, "resistivity_times_mean_free_path_1e-16_ohm_m2": 29.6, "lowest_plasma_frequency_eV": 1.94, "highest_plasma_frequency_eV": 2.61, "resistivity_times_mean_free_path_along_best_axis_1e-16_ohm_m2": 22.7, "resistivity_times_mean_free_path_along_worst_axis_1e-16_ohm_m2": 37.6, "spin_polarisation_of_current_percent": -16}, "structure": {"cell": {"a": 6.408, "b": 8.459, "c": 6.814, "beta": 91.82}, "sites": [["La", "2m", 0.3724, 0, 0.2624], ["La", "2n", 0.3846, 0.5, 0.2603], ["La", "4o", 0.1294, 0.2397, 0.7729], ["Co", "1a", 0, 0, 0], ["Ni", "2l", 0.5, 0.2508, 0.5], ["Rh", "1b", 0, 0.5, 0]], "relaxed_in": "r²SCAN", "starting_structure": "a calculated one from the Alexandria database"}, "ground_state": {"method": "r²SCAN", "program": "dft", "energy_above_hull_meV_per_atom": 70, "magnetic_order": "ferromagnetic", "kind_of_order_is_decided_in_this_method": false}, "notes_on_the_results": {"notes": ["The plasma frequency is 2.61 eV at 14° from the normal to the bc plane, 2.11 along b and 1.94 at 14° from c, with a root mean square of 2.24.", "The resistivity times λ is 22.7 × 10⁻¹⁶ Ω m² at 16° from the normal to the bc plane, 32.7 along b and 37.6 at 16° from c, with a harmonic mean of 29.6.", "The mean plasma frequency is 1.45 eV for the majority spin and 1.70 eV for the minority spin, which add in squares. In these sums the two spins have 0.45 and 0.33 states per eV and atom, with root-mean-square velocities of 2.36 and 3.19 × 10⁵ m/s. With one relaxation time, the current's spin polarisation is 16%, in favour of the minority spin.", "The remaining notes are on the crystal's structure and ground state.", "The magnetic order is undecided, since no order with opposed spins was tried. DFT often gives a metal weak moments that the real one lacks, so this one's may not be real."]}, "run_times": {"this_property": ["r²SCAN single point with band energies, 5 runs (12 atoms, 240 k-points, spin-polarised): from 89 s (bands at 65 k-points) to 2.9 min (bands at 320 k-points) on 16 vCPUs (AMD EPYC), summing to 11 min.", "BoltzTraP2, band interpolation and Boltzmann transport, 3 runs (12 atoms, 18 bands): from 3 s (65 irreducible k-points) to 4 s (444 irreducible k-points) on 4 vCPUs (Intel Xeon), summing to 11 s.", "Together these used 2.8 vCPU-hours."]}}